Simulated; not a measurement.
{"formula": "ThOs2B2", "space_group": "Fddd", "property": "Bader charges", "method": {"name": "r²SCAN, with Bader's analysis of the density", "program": "our DFT code", "known_error": "In our tests on over 100 crystals, our DFT code's and VASP's mean charges of an element differed by 0.01 e in the median, and by about 0.3 e at most, in perchlorates, where our DFT code's match a calculation with all the electrons."}, "notes": ["A Bader charge is not an oxidation state: in a salt it's usually smaller, and in an alloy it also counts how the atoms share the space.", "Our own script averages the atoms' charges, and gives any maximum of the density on a bond between two like atoms of a non-metal or metalloid to those atoms.", "Electrons between the atoms, as in an electride, count as an atom's unless the density has a maximum there.", "The values leave out spin–orbit coupling."], "structure": {"origin_choice": 2, "cell": {"a": 6.6, "b": 9.075, "c": 10.123}, "sites": [["Th", "8a", 0.125, 0.125, 0.125], ["Os", "16g", 0.125, 0.125, 0.4875], ["B", "16f", 0.125, 0.4418, 0.125]], "relaxed_in": "r²SCAN", "starting_structure": "a calculated one from the Materials Project"}, "values": {"mean_charges_e": {"Th": 1.89, "Os": -0.67, "B": -0.28}, "mean_basin_volumes_Å3": {"Th": 21.0, "Os": 18.7, "B": 8.7}}, "ground_state": {"method": "r²SCAN", "program": "our DFT code", "energy_above_hull_meV_per_atom": 0, "magnetic_order": "none"}, "run_times": {"this_property": ["Our DFT code, r²SCAN single point with Bader charges (10 atoms, 576 k-points): 55 s on 4 vCPUs (AMD EPYC)."]}}